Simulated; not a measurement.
{"formula": "Cl3F", "space_group": "Cmc2_1", "property": "band gap", "method": {"name": "HSE06, without phonons or spin–orbit coupling, but for the values that name the coupling", "program": "our DFT code", "known_error": ""}, "notes": ["HSE06's band edges were sought on its k-mesh, at points where the ground state's bands lie at or near their edges, and where its own levels pointed to a narrower gap. So a place that symmetry doesn't fix is usually taken from those bands, and is only rough.", "Coordinates of k are in the reciprocal axes of the conventional cell."], "values": {"band_gap_eV": 3.79, "gap_type": "indirect", "valence_top_at": "zone-boundary point k = (0, 1, 0)", "conduction_bottom_at": "near k = (0, 0.5, 0.5)", "least_direct_gap_eV": 4.04, "least_direct_gap_at": "zone-boundary point k = (0, 1, 0)", "band_gap_with_spin_orbit_eV": 3.78}, "structure": {"cell": {"a": 6.53, "b": 7.881, "c": 7.236}, "sites": [["Cl", "4a", 0, 0.0317, 0], ["Cl", "4a", 0, 0.2795, 0.0717], ["Cl", "4a", 0, 0.3149, 0.4122], ["F", "4a", 0, 0.3596, 0.6444]], "relaxed_in": "r²SCAN+rVV10", "starting_structure": "a calculated one from the Open Quantum Materials Database"}, "ground_state": {"method": "r²SCAN+rVV10", "program": "our DFT code", "energy_above_hull_meV_per_atom": 41, "band_gap_eV": 2.54, "magnetic_order": "none"}, "repeats": [{"of": "relaxation and ground state", "report": ["VASP relaxed Cl₃F again in r²SCAN+rVV10, from our DFT code's structure but with its own starting spins, with VASP's own PAW files and energies of the elements. Our DFT code's values are in brackets.", "It has space group Cmc2_1, with a = 6.528 Å (6.530 Å), b = 7.888 Å (7.881 Å), c = 7.243 Å (7.236 Å), and no atom shifted by more than 0.012 Å within the cell.", "Formation energy: −0.341 eV per atom (−0.342).", "Volume: 23.31 Å³ per atom (23.27).", "Gap in HSE06: 3.84 eV (3.79).", "Gap in r²SCAN+rVV10: 2.57 eV (2.54).", "For the gap, VASP ran HSE06 on a coarse k-mesh. Its gap is corrected by the change in our DFT code's from that mesh to the ground state's, which is under 0.01 eV."], "run_times": {"this_calculation": ["The learned potential PET-OMat, finite-difference Hessian to precondition DFT's relaxation, 2 runs (8 atoms): 12 to 15 s each on 4 vCPUs (Intel Xeon).", "Our DFT code, HSE06 single point with band energies (8 atoms, 16 k-points, bands at 2 k-points): 10 s on 16 vCPUs (Intel Xeon)."]}}, {"of": "a study of the band edges with spin–orbit coupling", "report": ["VASP calculated the crystal again in r²SCAN with spin–orbit coupling, self-consistently and with no atom moved. VASP's levels were taken at the k-points of our DFT code's edges. The bands without the coupling are our DFT code's, and so is the finding of which levels have opposed spins.", "Band gap with the coupling: 2.56 eV, indirect, from the zone-boundary point k = (0, 1, 0) to a point near k = (0.01, 0.52, 0.48). Here k is in the reciprocal axes of the conventional cell.", "Without the coupling, neither edge is a threefold level that lies clear of the other bands, so no split-off energy is given.", "Spins at the valence edge: the band's two branches lie within 1 meV of each other. Near the zone-boundary point k = (0, 1, 0) they have no splitting that is linear in k, or one with a coefficient under 0.05 eV Å. The fit gives about 0.015, which is too small for this tool to resolve.", "Spins at the conduction edge: the band's two branches lie 1.1 meV apart. The edge is a valley away from the k-points at which time reversal makes them meet, so it has no linear coefficient."]}], "notes_on_the_results": {"notes": ["The gap with spin–orbit coupling is HSE06's, less the 0.01 eV that the coupling takes from the gap in r²SCAN on this structure."]}, "run_times": {"this_property": ["Our DFT code, HSE06 single point with band energies (8 atoms, 64 k-points, bands at 2 k-points): 21 s on 16 vCPUs (Intel Xeon).", "Our DFT code, r²SCAN single point, 2 runs (8 atoms): 9 s (60 k-points) and 25 s (216 k-points) on 4 vCPUs (Intel Xeon).", "Our DFT code, r²SCAN single point with band energies, 3 runs (8 atoms, 60 k-points): from 11 s (bands at 10 k-points) to 21 s (bands at 34 k-points) on 4 vCPUs (Intel Xeon), summing to 48 s.", "Our DFT code, r²SCAN+SOC single point with band energies (8 atoms, 60 k-points, with a search for the band edges over many further k-points): 19 s on 16 vCPUs (Intel Xeon).", "Together these used 16 vCPU-minutes.", "Of these, the runs added for a study of the band edges with spin–orbit coupling (methods run: r²SCAN, r²SCAN+SOC) used 11 vCPU-minutes.", "A calculation may also rest on runs that weren't added for it."]}}